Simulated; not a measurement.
{"defect": "a vacancy of Si", "passivant": "2 H", "place": "1.2 Å into the Si from interface 1, Si(001) under Si₃N₄", "stack": "Si₃N₄ on Si(001)", "series": ["H at one Si vacancy (at Si112, a vacancy of Si) in a stack of Si₃N₄ on Si(001), by the number of passivating atoms"], "model": "The clean cell has 253 atoms and is 11.5 × 11.5 Å in the plane. It repeats 19 Å of Si and 10 Å of amorphous Si₃N₄, with no vacuum. In the plane the Si has r²SCAN's lattice constant (a = 5.444 Å). The film is one small network of about 2.9 g/cm³, which stands in for the glass. 12% of its atoms are H, which its band edges and permittivity leave out. The channel's atoms with one, two and three bonds to N number 1, 6 and 2 at interface 1, and 2, 5 and 3 at interface 2. The cell has one twofold N atom and one fourfold N atom. The cell is one of 48 networks that were annealed by switching bonds under a model of springs, with 18 H atoms on chosen sorts of site. The learned potential PET-MAD relaxed the lowest, and r²SCAN chose among eight for a low energy, a clean gap, a small field in the channel and a usual density. The cell was aged until 47 anneals and pushes with PET-MAD proposed nothing that r²SCAN put 0.01 eV lower. r²SCAN then relaxed its atoms and its period. A real interface has many local structures, and this is only one.", "method": "Plane-wave PAW DFT in our DFT code, with waves that fade out about a cutoff of 510 eV and end at 561, the one k-point (¼, ¼, ¼) and 0.01 eV of Gaussian smearing. The meta-GGA r²SCAN and the screened hybrid HSE06 each relaxed all the atoms, at a fixed lattice. The learned potential PET-MAD, which knows no charge, relaxed 152 starts of the bare defect and 56 with the passivant, and proposed their forms. Rough neutral single points, and then the relaxed states' orbitals, suggested which charges could be stable with the Fermi level between about -1.5 and 2.7 eV on HSE06's scale below. No charge past ±4 was tried, nor past ±2 in a cell that differs from the clean one only by an O atom or an added H. r²SCAN relaxed the likeliest forms, and any that were built by rule, with the charge +4, +3, +2, +1, 0, −1, −2, −3 or −4 when bare and +2, +1, 0, −1 or −2 with the passivant. In each charge that the bare defect or the passivated one held, it also relaxed any new form among the lowest two that another learned potential found from those forms and 32 or more distortions. For the bare and the passivated defect that search had two rounds, whose starts and forms are counted together, repeats included. The second had more and other distortions, and handed up to twice as many forms to r²SCAN. The search also started again from lower forms that other searches of this cell had reached. The bare defect's new moves were then tried in the passivated cell too. After that, each cell was started from the other's stable states, with the passivant taken out or put in as ions. HSE06 relaxed the lowest of them, and further starts. Each charge's lowest state was then solved again with a free spin and a search for lower electronic states. A charge counts only if it stays at the defect, and its periodic images are removed by this study's own solution of Komsa and Pasquarello's model for layered dielectrics. The single points are only of the charges that HSE06 holds. So small a cell can't show a shallow level. A layer's band edges are calculated apart, in the same functional on a k-mesh, and lined up by the potential at its inner atoms. They are the bulk material's, and lack a thin layer's confinement, though a monolayer's are those of the lone sheet. A crystal's have r²SCAN's shift from spin–orbit coupling, which nothing else has, and a glass's lie in the tails of its bands. No energy has vibrations or temperature.", "known_errors": "Against 10 measured activation energies of H₂'s reaction with dangling bonds and of the H's loss, with zero-point terms, HSE06 was 0.35 eV off on average (16% of their size). That missed our marks, but beat predicting no change between like cases. The others' mean misses were: HISS 0.36 eV (17%), r²SCAN 0.39 eV (18%). At the Si and Ge of a channel, its barriers counted from H₂ in the gas were on average 0.33 eV too low (21%), and its energies to free an H atom 0.48 eV too high (18%). Some of the measured barriers count from H₂ dissolved in the oxide, which could move that first error by 0.1 eV (6%) either way. Those are all in Si, SiGe, SiC or SiO₂, and no other material's, passivant's or step's energy was checked. r²SCAN's anharmonic X–H stretches were on average 2.6% from 12 measured ones, some of them on free surfaces. That failed our check, as it did no better between like cases than predicting no change. Against 10 measured levels of dangling bonds at Si and SiC under SiO₂, HSE06 was 0.58 eV off on average (28% of the gap). That failed our check, as it did no better between like cases than predicting no change. On Si its +1/0 levels were on average 0.31 eV too low (28%), and its 0/−1 levels 0.13 eV too high (12%). On SiC those of a C adatom over a second-layer C, which may not be the measured centre, were 2.01 eV too high (62%). Against 46 measured levels of main-group defects in bulk crystals, placed in the middle of such stacks' channels, HSE06 gave a value for 43, and was 0.13 eV off on average (7% of the gap). That missed our marks, but beat predicting no change between like cases. Against 24 measured levels of transition metals placed likewise, HSE06 was 0.18 eV off on average (13% of the gap). That passed our check. Against 9 measured levels in insulators, which are less surely assigned, HSE06 gave a value for 7, and was 0.54 eV off on average (8% of the insulator's calculated gap), mostly too low. That missed our marks, but beat predicting no change between like cases. Against 36 measured valence offsets at insulators, HSE06 was 0.73 eV off on average (36% of their size), mostly too low. That missed our marks, but beat predicting no change between like cases. HSE06's isotropic hyperfine couplings were a median of 22% from 9 measured ones. That missed our marks, but beat predicting no change between like cases. This stack's HSE06 barrier for holes from Si into amorphous Si₃N₄, as a mean over its interfaces, is 0.43 eV (23%) under the median of 5 laboratories' measurements. This stack's HSE06 barrier for electrons from the valence edge of Si into amorphous Si₃N₄, as a mean over its interfaces, is 0.20 eV (6%) under one laboratory's measurement. At the nitride's K centre (a dangling bond on Si with three N behind it), HSE06 had the neutral's spin on that Si, as measured, at 6 of 6 sites, and the measured negative U at 2 of 6 sites (with no value at 1). The mean of its two levels was 1.22 eV too low (27% of the gap). This is no independent check. A 4×4 k-mesh moved r²SCAN's formation energies of seven defects by up to 0.03 eV (about 1%) in a stack on Si that is 12 Å wide, and a Si vacancy's by 0.18 eV (about 5%) in one of 11 Å. The search for forms had one round unless the method says two, and it can miss a lower one, above all in a glass. After one round, a harder search put some charge over 0.1 eV lower in r²SCAN in 18 of 70 random defects, by 0.55 eV on average (19% of those formation energies) and up to 1.3. After two, a third round did so in 8 of 50 others, by 0.47 eV on average (23% of those formation energies) and up to 1.0. A state with fewer than two unpaired electrons had our DFT code's light search for lower electronic states, and its standard one lowered none of 180 such states. In 139 defects, VASP's r²SCAN levels on the same structures differed by 0.02 eV on average (0.8% of the first layer's HSE06 gap). In 73 cases drawn at random, a wider search from another seed found a passivated form over 0.1 eV lower in r²SCAN for 21, by up to 3.44 eV (74% of its binding energy). In 69 cases, VASP's r²SCAN binding energy on the same structures differed by 0.03 eV on average (0.5%).", "notes": ["In HSE06's charge +2 the passivant has left the defect's own atoms, and bonds to N228 and N238.", "The lone interstitial: In HSE06's charge +1 it brings the new bonds Si55–H254 and Si65–H254. In HSE06's charge −1 it brings the new bond Si55–H254.", "At a level outside the gap of Si, one of the two charges would in time give its carrier to those bands. It stays at the defect here, since this thin cell's gap is wider or its own atoms hold it.", "Bare: In HSE06's charge +2 and +1 a neighbouring Si has moved into the vacant site and left its own, which makes another defect. So a level between such a charge and another joins two different defects.", "Bare: In HSE06's charge 0, −1 and −2 a neighbouring N has moved into the vacant site and left its own, which makes another defect. So a level between such a charge and another joins two different defects.", "Bare: In HSE06 these atoms have left their sites in the clean stack, by up to 3.8 Å: in charge +2 and +1, N219; in charge 0, −1 and −2, Si110 and N219. The energies and levels of such a charge include that rearrangement.", "Bare: In HSE06's charge 0, −1 and −2 the defect's rebonding has left Si101 short of a bond, about 5 Å away and 2.3 Å into the Si from interface 1, Si(001) under Si₃N₄. A carrier on such an atom counts as staying at the defect, but the place given and the model of the images don't follow it there. ", "With the passivant: In HSE06's charge +2, +1 and 0 a neighbouring N has moved into the vacant site and left its own, which makes another defect. So a level between such a charge and another joins two different defects.", "With the passivant: In HSE06 these atoms have left their sites in the clean stack, by up to 3.7 Å: in charge +2, +1 and 0, Si110 and N219. The energies and levels of such a charge include that rearrangement.", "With the passivant: In charge +2 it lies 0.6 Å into the amorphous Si₃N₄ from interface 1, Si(001) under Si₃N₄."], "conventions": "Edges, levels and orbitals count from each functional's own valence edge of Si, where that layer comes nearest to the bare defect, though a lone interstitial inside that layer counts from the edge at its own place. A built-in field makes that edge vary with depth, which moves any energy that changes the charge. A binding energy is what it takes to remove the passivant, and a reaction energy is negative where passivation gives energy off. An energy at an edge or at mid-gap has the Fermi level there in Si, and each defect in its lowest held charge. Atoms keep their numbers in the clean stack, added ones follow those, and z runs across the layers. Each near atom is at its periodic image nearest the defect, so a bond may cross the cell's edge. An IAO charge is an atom's charge in our DFT code's intrinsic atomic orbitals.", "band_edges_eV": {"HSE06": {"Si": {"valence": 0.0, "conduction": 1.13}, "amorphous Si₃N₄": {"valence": -1.52, "conduction": 2.93}}, "HISS": {"Si": {"valence": 0.0, "conduction": 1.41}, "amorphous Si₃N₄": {"valence": -1.79, "conduction": 3.48}}, "TASK": {"Si": {"valence": 0.0, "conduction": 1.0}, "amorphous Si₃N₄": {"valence": -1.41, "conduction": 3.1}}, "r²SCAN": {"Si": {"valence": 0.0, "conduction": 0.76}, "amorphous Si₃N₄": {"valence": -1.17, "conduction": 2.38}}, "G₀W₀ from HSE06, in the bulk crystal, on HSE06's scale, with no like correction to the defect's levels": {"known_error": "G₀W₀'s edges aren't shown to be better than the hybrids'. It has no vertex terms or vibrations, its gap of Si is 1.41 eV, or 26% over the 1.12 measured at room temperature, and a start from r²SCAN made seven crystals' gaps 6 to 15% narrower.", "Si": {"valence": -0.55, "conduction": 0.86}}}, "binding_energy_eV": {"against 2 free H atoms": {"with both in charge +2": {"HSE06": 7.38, "HISS": 7.59}, "with both in charge +1": {"HSE06": 7.17, "HISS": 7.33}, "with both in charge 0": {"HSE06": 6.6, "HISS": 6.92, "r²SCAN": 6.72}, "with both in charge −1": {"HSE06": 4.35, "HISS": 4.53, "r²SCAN": 4.26}, "with both in charge −2": {"r²SCAN": 4.31}, "at the valence edge": {"HSE06": 6.6, "HISS": 6.92, "r²SCAN": 6.72}, "at mid-gap": {"HSE06": 6.6, "HISS": 6.92, "r²SCAN": 6.72}, "at the conduction edge": {"HSE06": 6.46, "HISS": 6.7, "r²SCAN": 6.61}}, "against 2 separate atoms of interstitial H, as found at one place 8.5 Å into the Si": {"at the valence edge, where HSE06 gives that the charge +1": {"HSE06": 3.55, "r²SCAN": 3.97}, "at mid-gap, where HSE06 gives that the charge +1": {"HSE06": 4.68, "r²SCAN": 4.73}, "at the conduction edge, where HSE06 gives that the charge −1": {"HSE06": 4.6, "r²SCAN": 4.81}}}, "reaction_energy_at_mid-gap_eV": {"exchanging atoms with H₂ molecules": {"HSE06": -2.07, "HISS": -2.39, "r²SCAN": -2.05}}, "effect on the gap of Si": {"bare, it has a deep level in the gap; with the passivant, it is neutral across the gap": ["HSE06", "HISS", "TASK", "r²SCAN"]}, "lowest_held_charges_as_the_Fermi_level_rises_through_that_gap": {"bare": {"HSE06": ["0", "−1"], "HISS": ["0", "−1"], "TASK": ["0", "−1"], "r²SCAN": ["0", "−1"]}, "passivated": {"HSE06": ["0"], "HISS": ["0"], "TASK": ["0"], "r²SCAN": ["0"]}}, "charge_transition_levels_eV": {"bare": {"+2/+1, which are never the lowest together in HSE06": {"HSE06": -0.19, "HISS": -0.12}, "+2/0": {"HSE06": -1.32, "HISS": -1.23}, "+1/0, which are never the lowest together in HSE06": {"HSE06": -2.45, "HISS": -2.34, "TASK": -3.11}, "0/−1": {"HSE06": 1.0, "HISS": 1.2, "TASK": 0.69, "r²SCAN": 0.65}}, "passivated": {"+2/+1, which are never the lowest together in HSE06": {"HSE06": 0.02, "HISS": 0.14, "TASK": -0.27, "r²SCAN": -0.28}, "+2/0": {"HSE06": -0.93, "HISS": -0.89, "TASK": -1.56, "r²SCAN": -1.22}, "+1/0, which are never the lowest together in HSE06": {"HSE06": -1.87, "HISS": -1.93, "TASK": -2.85, "r²SCAN": -2.16}, "0/−1, which are never the lowest together in HSE06": {"HSE06": 3.24, "HISS": 3.58, "TASK": 3.75, "r²SCAN": 3.11}, "0/−2": {"HSE06": 2.38, "HISS": 2.72, "TASK": 2.58, "r²SCAN": 2.17}, "−1/−2, which are never the lowest together in HSE06": {"HSE06": 1.51, "HISS": 1.85, "TASK": 1.4, "r²SCAN": 1.23}}}, "agreement_of_the_functionals": {"spread_of_the_binding_energy_at_mid-gap": "0.32 eV, or 5% of HSE06's binding energy", "all_give_the_reaction_with_the_elements_one_sign": true}, "bare_at_mid-gap_in_HSE06": [{"charge": "0", "net_spin_moment_mu_B": 0, "atoms": [{"atom": "N225", "bonds_angstrom": {"Si103": 1.679, "Si104": 1.826, "Si110": 1.867}, "bond_angles_degrees": [100.2, 120.7, 134.8], "iao_charge": -1.01, "iao_charge_in_the_clean_stack": -1.06}, {"atom": "N219", "bonds_angstrom": {"Si103": 1.646, "Si186": 1.752, "Si184": 1.795}, "bond_angles_degrees": [87.2, 126.7, 142.7], "iao_charge": -1.07, "iao_charge_in_the_clean_stack": -1.04}, {"atom": "Si103", "bonds_angstrom": {"N219": 1.646, "N225": 1.679, "Si109": 2.373}, "bond_angles_degrees": [111.1, 119.5, 128.6], "iao_charge": 1.02, "iao_charge_in_the_clean_stack": -0.07}, {"atom": "Si104", "bonds_angstrom": {"N225": 1.826, "Si97": 2.332, "Si94": 2.345, "Si113": 2.532}, "bond_angles_degrees": [101.9, 102.7, 102.9, 106.3, 115.6, 128.1], "iao_charge": 0.34, "iao_charge_in_the_clean_stack": -0.13}, {"atom": "Si91", "bonds_angstrom": {"Si82": 2.353, "Si110": 2.359, "Si88": 2.391, "Si101": 2.417}, "bond_angles_degrees": [98.6, 104.2, 105.7, 109.7, 115.5, 120.6], "iao_charge": 0.01, "iao_charge_in_the_clean_stack": 0.0}, {"atom": "Si93", "bonds_angstrom": {"Si85": 2.322, "Si100": 2.329, "Si90": 2.341, "Si110": 2.346}, "bond_angles_degrees": [106.1, 106.3, 107.0, 108.3, 113.4, 115.3], "iao_charge": -0.04, "iao_charge_in_the_clean_stack": -0.01}, {"atom": "Si101", "bonds_angstrom": {"Si92": 2.322, "Si116": 2.386, "Si91": 2.417}, "bond_angles_degrees": [88.2, 102.0, 108.7], "iao_charge": -0.29, "iao_charge_in_the_clean_stack": -0.08}, {"atom": "Si110", "bonds_angstrom": {"N225": 1.867, "Si93": 2.346, "Si91": 2.359, "Si117": 2.541}, "bond_angles_degrees": [93.8, 101.4, 112.0, 113.8, 115.7, 118.2], "iao_charge": 0.38, "iao_charge_in_the_clean_stack": 0.8}], "distances_across_the_defect_angstrom": {"N219–Si103": 1.65, "N225–Si103": 1.68, "N225–Si104": 1.83, "N225–N219": 2.74, "Si103–Si104": 3.05, "N219–Si104": 4.21}, "new_bonds_angstrom": {"Si91–Si110": 2.36, "Si93–Si110": 2.35, "Si102–N201": 1.78, "Si103–Si109": 2.37, "Si103–N219": 1.65, "Si103–N225": 1.68, "Si104–N225": 1.83, "Si110–Si117": 2.54, "Si184–N219": 1.79}, "broken_bonds_angstrom": {"Si91–Si103": 4.83, "Si93–Si103": 3.73, "Si101–Si110": 4.04, "Si102–Si110": 5.27, "Si103–Si117": 3.47, "Si109–N219": 3.64, "Si110–N201": 5.33, "Si184–N225": 3.8}, "largest_move_of_a_host_atom_angstrom": {"within 5 Å": 3.7, "beyond": 0.98}, "localised_orbitals": [{"eV": 1.38, "spin": "both", "filling": 0.0, "share_on_the_near_atoms": 0.45, "largest_shares": {"Si103": 0.19, "Si109": 0.04, "N219": 0.04, "Si100": 0.04}}], "included_correction_for_periodic_images_eV": 0.0}], "passivated_in_HSE06": [{"charge": "+2", "net_spin_moment_mu_B": 0, "atoms": [{"atom": "H254", "bonds_angstrom": {"N228": 1.017}, "iao_charge": 0.32}, {"atom": "H255", "bonds_angstrom": {"N238": 1.027}, "iao_charge": 0.3}, {"atom": "N225", "bonds_angstrom": {"Si103": 1.675, "Si104": 1.834, "Si110": 1.862}, "bond_angles_degrees": [100.5, 120.4, 133.9], "iao_charge": -1.01, "iao_charge_in_the_clean_stack": -1.06}, {"atom": "N219", "bonds_angstrom": {"Si103": 1.66, "Si184": 1.747, "Si186": 1.773}, "bond_angles_degrees": [87.5, 125.9, 138.1], "iao_charge": -1.07, "iao_charge_in_the_clean_stack": -1.04}, {"atom": "Si103", "bonds_angstrom": {"N219": 1.66, "N225": 1.675, "Si109": 2.35}, "bond_angles_degrees": [109.0, 120.8, 128.5], "iao_charge": 1.03, "iao_charge_in_the_clean_stack": -0.07}, {"atom": "Si104", "bonds_angstrom": {"N225": 1.834, "Si97": 2.326, "Si94": 2.345, "Si113": 2.511}, "bond_angles_degrees": [102.7, 103.2, 103.5, 106.6, 115.2, 126.3], "iao_charge": 0.34, "iao_charge_in_the_clean_stack": -0.13}, {"atom": "Si91", "bonds_angstrom": {"Si110": 2.342, "Si82": 2.355, "Si88": 2.414, "Si101": 2.466}, "bond_angles_degrees": [100.1, 104.6, 105.0, 114.6, 114.8, 116.1], "iao_charge": 0.0, "iao_charge_in_the_clean_stack": 0.0}, {"atom": "Si93", "bonds_angstrom": {"Si85": 2.321, "Si100": 2.322, "Si90": 2.336, "Si110": 2.344}, "bond_angles_degrees": [103.8, 106.2, 107.5, 108.5, 113.9, 116.3], "iao_charge": -0.03, "iao_charge_in_the_clean_stack": -0.01}], "distances_across_the_defect_angstrom": {"N219–Si103": 1.66, "N225–Si103": 1.68, "N225–Si104": 1.83, "N225–N219": 2.72, "Si103–Si104": 3.05, "N219–Si104": 4.23}, "new_bonds_angstrom": {"Si91–Si110": 2.34, "Si93–Si110": 2.34, "Si101–Si121": 2.39, "Si102–N201": 1.8, "Si103–Si109": 2.35, "Si103–N219": 1.66, "Si103–N225": 1.68, "Si104–N225": 1.83, "Si110–Si117": 2.54, "Si184–N219": 1.75, "N228–H254": 1.02, "N238–H255": 1.03}, "broken_bonds_angstrom": {"Si91–Si103": 4.81, "Si93–Si103": 3.74, "Si101–Si110": 4.08, "Si102–Si110": 5.26, "Si103–Si117": 3.51, "Si109–N219": 3.62, "Si110–N201": 5.25, "Si121–N228": 2.81, "Si184–N225": 3.71}, "largest_move_of_a_host_atom_angstrom": {"within 5 Å": 3.67, "beyond": 0.5}, "localised_orbitals": [{"eV": 0.72, "spin": "both", "filling": 0.0, "share_on_the_near_atoms": 0.45, "largest_shares": {"Si103": 0.26, "Si109": 0.05, "N219": 0.05, "Si100": 0.05}}], "included_correction_for_periodic_images_eV": 0.34}, {"charge": "+1", "net_spin_moment_mu_B": 1, "atoms": [{"atom": "H254", "bonds_angstrom": {"N219": 1.035}, "iao_charge": 0.27}, {"atom": "H255", "bonds_angstrom": {"N228": 1.016}, "iao_charge": 0.32}, {"atom": "N225", "bonds_angstrom": {"Si103": 1.73, "Si104": 1.821, "Si110": 1.831}, "bond_angles_degrees": [106.2, 118.4, 132.1], "iao_charge": -1.01, "iao_charge_in_the_clean_stack": -1.06}, {"atom": "N219", "bonds_angstrom": {"H254": 1.035, "Si103": 1.827, "Si184": 1.827, "Si186": 1.828}, "bond_angles_degrees": [84.8, 100.2, 110.2, 114.6, 121.8, 125.7], "iao_charge": -0.9, "iao_charge_in_the_clean_stack": -1.04}, {"atom": "Si103", "bonds_angstrom": {"N225": 1.73, "N219": 1.827, "Si109": 2.402}, "bond_angles_degrees": [96.5, 110.3, 114.6], "iao_charge": 0.67, "iao_charge_in_the_clean_stack": -0.07}, {"atom": "Si104", "bonds_angstrom": {"N225": 1.821, "Si97": 2.334, "Si94": 2.348, "Si113": 2.504}, "bond_angles_degrees": [102.7, 103.0, 103.1, 108.6, 114.7, 125.1], "iao_charge": 0.34, "iao_charge_in_the_clean_stack": -0.13}, {"atom": "Si91", "bonds_angstrom": {"Si82": 2.358, "Si110": 2.36, "Si88": 2.42, "Si101": 2.468}, "bond_angles_degrees": [100.7, 103.9, 106.3, 113.0, 114.2, 117.2], "iao_charge": 0.0, "iao_charge_in_the_clean_stack": 0.0}, {"atom": "Si93", "bonds_angstrom": {"Si100": 2.313, "Si85": 2.322, "Si110": 2.339, "Si90": 2.339}, "bond_angles_degrees": [102.3, 107.0, 107.0, 108.9, 113.4, 117.5], "iao_charge": -0.03, "iao_charge_in_the_clean_stack": -0.01}], "distances_across_the_defect_angstrom": {"N225–Si103": 1.73, "N225–Si104": 1.82, "N219–Si103": 1.83, "N225–N219": 2.65, "Si103–Si104": 2.84, "N219–Si104": 4.21}, "new_bonds_angstrom": {"Si91–Si110": 2.36, "Si93–Si110": 2.34, "Si101–Si121": 2.38, "Si102–N201": 1.79, "Si103–Si109": 2.4, "Si103–N219": 1.83, "Si103–N225": 1.73, "Si104–N225": 1.82, "Si110–Si117": 2.61, "Si184–N219": 1.83, "N219–H254": 1.03, "N228–H255": 1.02}, "broken_bonds_angstrom": {"Si91–Si103": 5.04, "Si93–Si103": 4.17, "Si101–Si110": 4.12, "Si102–Si110": 5.27, "Si103–Si117": 4.13, "Si109–N219": 3.57, "Si110–N201": 5.25, "Si121–N228": 2.83, "Si184–N225": 3.77}, "largest_move_of_a_host_atom_angstrom": {"within 5 Å": 3.66, "beyond": 0.5}, "hirshfeld_spins": {"Si103": 0.51, "Si109": 0.1}, "hyperfine_couplings_MHz": [{"atom": "Si103", "isotope": "Si-29", "isotropic": -430.7, "principal_values": [-558.2, -370.8, -363.0]}, {"atom": "Si109", "isotope": "Si-29", "isotropic": -77.8, "principal_values": [-109.5, -63.4, -60.5]}, {"atom": "Si100", "isotope": "Si-29", "isotropic": -28.8, "principal_values": [-40.7, -23.6, -22.2]}, {"atom": "H254", "isotope": "H-1", "isotropic": 19.6, "principal_values": [16.2, 19.6, 23.0]}], "localised_orbitals": [{"eV": 0.82, "spin": "down", "filling": 0.0, "share_on_the_near_atoms": 0.55, "largest_shares": {"Si103": 0.37, "Si109": 0.1}}], "included_correction_for_periodic_images_eV": 0.09}, {"charge": "0", "net_spin_moment_mu_B": 0, "atoms": [{"atom": "H254", "bonds_angstrom": {"Si103": 1.494}, "iao_charge": -0.15}, {"atom": "H255", "bonds_angstrom": {"Si101": 1.49}, "iao_charge": -0.12}, {"atom": "N225", "bonds_angstrom": {"Si103": 1.735, "Si104": 1.805, "Si110": 1.809}, "bond_angles_degrees": [110.4, 111.5, 135.0], "iao_charge": -1.03, "iao_charge_in_the_clean_stack": -1.06}, {"atom": "N219", "bonds_angstrom": {"Si103": 1.703, "Si186": 1.736, "Si184": 1.773}, "bond_angles_degrees": [86.9, 123.3, 128.2], "iao_charge": -1.12, "iao_charge_in_the_clean_stack": -1.04}, {"atom": "Si103", "bonds_angstrom": {"H254": 1.494, "N219": 1.703, "N225": 1.735, "Si109": 2.398}, "bond_angles_degrees": [104.1, 105.7, 106.1, 110.2, 111.3, 118.8], "iao_charge": 0.89, "iao_charge_in_the_clean_stack": -0.07}, {"atom": "Si104", "bonds_angstrom": {"N225": 1.805, "Si97": 2.337, "Si94": 2.34, "Si113": 2.531}, "bond_angles_degrees": [102.0, 102.8, 102.8, 107.5, 115.5, 126.9], "iao_charge": 0.38, "iao_charge_in_the_clean_stack": -0.13}, {"atom": "Si91", "bonds_angstrom": {"Si82": 2.34, "Si110": 2.368, "Si88": 2.37, "Si101": 2.372}, "bond_angles_degrees": [103.2, 107.3, 108.6, 109.5, 112.0, 116.2], "iao_charge": -0.03, "iao_charge_in_the_clean_stack": 0.0}, {"atom": "Si93", "bonds_angstrom": {"Si85": 2.322, "Si100": 2.324, "Si110": 2.345, "Si90": 2.346}, "bond_angles_degrees": [102.9, 106.8, 107.5, 108.8, 113.1, 117.1], "iao_charge": -0.04, "iao_charge_in_the_clean_stack": -0.01}], "distances_across_the_defect_angstrom": {"N219–Si103": 1.7, "N225–Si103": 1.74, "N225–Si104": 1.8, "N225–N219": 2.71, "Si103–Si104": 2.91, "N219–Si104": 4.22}, "new_bonds_angstrom": {"Si91–Si110": 2.37, "Si93–Si110": 2.34, "Si101–H255": 1.49, "Si102–N201": 1.79, "Si103–Si109": 2.4, "Si103–N219": 1.7, "Si103–N225": 1.74, "Si103–H254": 1.49, "Si104–N225": 1.8, "Si110–Si117": 2.51, "Si184–N219": 1.77}, "broken_bonds_angstrom": {"Si91–Si103": 5.0, "Si93–Si103": 4.12, "Si101–Si110": 4.02, "Si102–Si110": 5.3, "Si103–Si117": 3.87, "Si109–N219": 3.55, "Si110–N201": 5.34, "Si184–N225": 3.76}, "largest_move_of_a_host_atom_angstrom": {"within 5 Å": 3.71, "beyond": 0.81}, "included_correction_for_periodic_images_eV": 0.0, "near_atoms_angstrom": {"N225": [-0.2, 1.19, -0.83], "Si103": [-0.21, 2.16, 0.61], "Si104": [1.47, 1.06, -1.49], "H122": [-1.4, -1.96, 0.49], "N219": [-1.39, 1.42, 1.6], "Si110": [-1.86, 1.02, -1.52], "H254": [1.15, 2.02, 1.2], "Si121": [-0.32, -2.46, 1.33], "Si184": [-1.24, -0.06, 2.56], "N201": [1.14, -2.88, 0.56], "Si94": [1.61, -0.95, -2.68], "Si102": [1.86, -2.73, -1.08], "H255": [-0.78, -3.23, -1.03], "Si91": [-2.11, -0.96, -2.81], "H142": [1.49, -0.1, 3.48], "Si113": [3.63, 1.07, -0.16], "Si101": [-2.14, -3.0, -1.59], "Si186": [-2.05, 2.17, 3.02], "Si82": [-0.21, -0.94, -4.18], "Si97": [1.68, 3.01, -2.76], "Si109": [-0.47, 4.48, 0.05], "Si93": [-2.11, 2.84, -2.97], "N248": [3.89, 2.5, 0.9], "Si85": [-0.17, 2.97, -4.23], "Si100": [-2.19, 4.65, -1.52], "N224": [2.71, 3.76, 3.13], "Si95": [1.72, -4.77, -2.43], "Si88": [-4.06, -0.91, -4.15], "Si92": [-2.25, -4.93, -2.84], "Si90": [-4.06, 2.9, -4.28]}}, {"charge": "−1", "net_spin_moment_mu_B": 1, "atoms": [{"atom": "H254", "bonds_angstrom": {"N225": 1.021}, "iao_charge": 0.27}, {"atom": "H255", "bonds_angstrom": {"N219": 1.017}, "iao_charge": 0.29}, {"atom": "N225", "bonds_angstrom": {"H254": 1.021, "Si184": 1.735, "Si110": 1.751}, "bond_angles_degrees": [111.2, 121.3, 123.3], "iao_charge": -1.02, "iao_charge_in_the_clean_stack": -1.06}, {"atom": "N219", "bonds_angstrom": {"H255": 1.017, "Si186": 1.755, "Si109": 1.779}, "bond_angles_degrees": [109.4, 117.5, 133.0], "iao_charge": -0.99, "iao_charge_in_the_clean_stack": -1.04}, {"atom": "Si103", "bonds_angstrom": {"Si93": 2.318, "Si91": 2.344, "Si117": 2.373}, "bond_angles_degrees": [100.2, 108.0, 118.7], "iao_charge": -0.09, "iao_charge_in_the_clean_stack": -0.07}, {"atom": "Si104", "bonds_angstrom": {"Si97": 2.322, "Si94": 2.358, "Si113": 2.377}, "bond_angles_degrees": [102.1, 104.0, 106.1], "iao_charge": -0.36, "iao_charge_in_the_clean_stack": -0.13}], "distances_across_the_defect_angstrom": {"N225–Si104": 3.25, "N219–Si103": 3.38, "N225–Si103": 3.48, "N225–N219": 3.5, "N219–Si104": 3.73, "Si103–Si104": 3.78}, "new_bonds_angstrom": {"N219–H255": 1.02, "N225–H254": 1.02}, "largest_move_of_a_host_atom_angstrom": {"within 5 Å": 0.28, "beyond": 0.07}, "hirshfeld_spins": {"Si103": 0.41, "Si104": 0.11}, "hyperfine_couplings_MHz": [{"atom": "Si103", "isotope": "Si-29", "isotropic": -351.7, "principal_values": [-456.7, -300.2, -298.1]}, {"atom": "Si104", "isotope": "Si-29", "isotropic": -158.3, "principal_values": [-183.7, -145.8, -145.4]}, {"atom": "Si108", "isotope": "Si-29", "isotropic": -22.9, "principal_values": [-32.1, -19.9, -16.7]}, {"atom": "Si113", "isotope": "Si-29", "isotropic": -22.1, "principal_values": [-28.3, -20.6, -17.3]}], "localised_orbitals": [{"eV": 0.29, "spin": "down", "filling": 1.0, "share_on_the_near_atoms": 0.48, "largest_shares": {"Si104": 0.21, "Si103": 0.08, "H254": 0.06, "Si108": 0.04}}, {"eV": 0.75, "spin": "up", "filling": 1.0, "share_on_the_near_atoms": 0.52, "largest_shares": {"Si103": 0.2, "Si104": 0.18, "Si108": 0.06, "Si113": 0.06}}], "included_correction_for_periodic_images_eV": 0.06}, {"charge": "−2", "net_spin_moment_mu_B": 0, "atoms": [{"atom": "H254", "bonds_angstrom": {"N225": 1.024}, "iao_charge": 0.28}, {"atom": "H255", "bonds_angstrom": {"N219": 1.02}, "iao_charge": 0.29}, {"atom": "N225", "bonds_angstrom": {"H254": 1.024, "Si184": 1.728, "Si110": 1.749}, "bond_angles_degrees": [110.1, 119.1, 122.9], "iao_charge": -1.01, "iao_charge_in_the_clean_stack": -1.06}, {"atom": "N219", "bonds_angstrom": {"H255": 1.02, "Si186": 1.748, "Si109": 1.773}, "bond_angles_degrees": [108.7, 116.9, 133.5], "iao_charge": -0.99, "iao_charge_in_the_clean_stack": -1.04}, {"atom": "Si103", "bonds_angstrom": {"Si93": 2.327, "Si91": 2.359, "Si117": 2.385}, "bond_angles_degrees": [94.7, 101.5, 111.1], "iao_charge": -0.31, "iao_charge_in_the_clean_stack": -0.07}, {"atom": "Si104", "bonds_angstrom": {"Si97": 2.326, "Si113": 2.359, "Si94": 2.361}, "bond_angles_degrees": [100.2, 103.5, 105.8], "iao_charge": -0.39, "iao_charge_in_the_clean_stack": -0.13}], "distances_across_the_defect_angstrom": {"N225–Si104": 3.22, "N219–Si103": 3.26, "N225–Si103": 3.36, "N225–N219": 3.54, "Si103–Si104": 3.6, "N219–Si104": 3.7}, "new_bonds_angstrom": {"N219–H255": 1.02, "N225–H254": 1.02}, "largest_move_of_a_host_atom_angstrom": {"within 5 Å": 0.32, "beyond": 0.12}, "localised_orbitals": [{"eV": 0.41, "spin": "both", "filling": 1.0, "share_on_the_near_atoms": 0.42, "largest_shares": {"Si104": 0.13, "Si103": 0.12, "H254": 0.05, "Si108": 0.04}}, {"eV": 1.42, "spin": "both", "filling": 1.0, "share_on_the_near_atoms": 0.5, "largest_shares": {"Si103": 0.22, "Si104": 0.15, "Si117": 0.06, "Si108": 0.05}}], "included_correction_for_periodic_images_eV": 0.24}], "hydrogen's_vibrations_in_r²SCAN": {"charge": "0", "stretches_with_only_that_bond's_atoms_moving_per_cm": [{"bond": "Si101–H255", "length_angstrom": 1.489, "with_H": {"harmonic": 2156, "anharmonic_fundamental": 2083}, "with_D": {"harmonic": 1551, "anharmonic_fundamental": 1513}}], "harmonic_modes_of_its_H_with_all_other_atoms_held_per_cm": [517, 745, 773, 832, 2108, 2128], "their_zero_point_energy_eV": {"H": 0.44, "D": 0.311}}, "higher_forms_with_the_passivant": {"charge +2": {"HSE06": [{"eV_higher": 0.14, "net_spin_moment_mu_B": 0, "new_bonds_angstrom": {"Si91–Si110": 2.35, "Si93–Si110": 2.32, "Si102–N201": 1.79, "Si103–Si109": 2.45, "Si103–N219": 1.88, "Si103–N225": 1.92, "Si104–N225": 1.95, "Si110–Si117": 2.53, "Si184–N219": 1.84, "N219–H255": 1.03, "N225–H254": 1.02}, "broken_bonds_angstrom": {"Si91–Si103": 5.24, "Si93–Si103": 4.46, "Si101–Si110": 3.96, "Si102–Si110": 5.45, "Si103–Si117": 4.39, "Si109–N219": 3.49, "Si110–N201": 5.54, "Si184–N225": 3.68}}, {"eV_higher": 0.98, "net_spin_moment_mu_B": 0, "new_bonds_angstrom": {"Si104–N225": 1.81, "N219–H255": 1.01, "N225–H254": 1.01}, "broken_bonds_angstrom": {"Si184–N225": 3.76}}], "r²SCAN": [{"eV_higher": 0.95, "net_spin_moment_mu_B": 0, "new_bonds_angstrom": {"Si101–N225": 1.76, "Si102–N201": 1.77, "Si103–Si110": 2.31, "Si103–N219": 1.83, "Si104–Si110": 2.45, "Si110–Si184": 2.31, "Si121–N225": 1.78, "N228–H254": 1.02, "N238–H255": 1.03}, "broken_bonds_angstrom": {"Si91–Si103": 3.74, "Si101–Si110": 3.22, "Si102–Si110": 3.95, "Si110–N201": 3.7, "Si184–N225": 2.77}}, {"eV_higher": 1.13, "net_spin_moment_mu_B": 0, "new_bonds_angstrom": {"Si101–N225": 1.76, "Si102–N201": 1.77, "Si103–Si110": 2.31, "Si103–N219": 1.86, "Si104–Si110": 2.45, "Si110–Si184": 2.32, "Si121–N225": 1.78, "N228–H255": 1.02, "N229–H254": 1.03}, "broken_bonds_angstrom": {"Si91–Si103": 3.72, "Si101–Si110": 3.22, "Si102–Si110": 3.93, "Si110–N201": 3.68, "Si184–N225": 2.71}}, {"eV_higher": 1.28, "net_spin_moment_mu_B": 0, "new_bonds_angstrom": {"Si101–N225": 1.83, "Si102–N201": 1.77, "Si103–Si110": 2.29, "Si103–N219": 1.86, "Si104–Si110": 2.44, "Si110–Si184": 2.33, "Si121–N225": 2.08, "N225–H254": 1.03, "N229–H255": 1.03}, "broken_bonds_angstrom": {"Si91–Si103": 3.71, "Si101–Si110": 3.31, "Si102–Si110": 4.06, "Si110–N201": 3.8, "Si184–N225": 2.88}}, {"eV_higher": 1.4, "net_spin_moment_mu_B": 0, "new_bonds_angstrom": {"N219–H255": 1.02, "N238–H254": 1.02}}, {"eV_higher": 1.65, "net_spin_moment_mu_B": 0, "new_bonds_angstrom": {"N225–H254": 1.02, "N229–H255": 1.03}}]}, "charge +1": {"HSE06": [{"eV_higher": 0.38, "net_spin_moment_mu_B": 1, "new_bonds_angstrom": {"N219–H255": 1.01, "N225–H254": 1.02}}], "r²SCAN": [{"eV_higher": 0.23, "net_spin_moment_mu_B": 1, "new_bonds_angstrom": {"Si91–Si110": 2.35, "Si93–Si110": 2.35, "Si101–Si121": 2.39, "Si102–N201": 1.8, "Si103–Si109": 2.39, "Si103–N219": 1.73, "Si103–N225": 1.73, "Si104–N225": 1.81, "Si110–Si117": 2.52, "Si184–N219": 1.74, "N228–H254": 1.02, "N238–H255": 1.03}, "broken_bonds_angstrom": {"Si91–Si103": 4.97, "Si93–Si103": 4.1, "Si101–Si110": 4.09, "Si102–Si110": 5.25, "Si103–Si117": 3.93, "Si109–N219": 3.54, "Si110–N201": 5.21, "Si121–N228": 2.82, "Si184–N225": 3.66}}, {"eV_higher": 0.39, "net_spin_moment_mu_B": 1, "new_bonds_angstrom": {"N219–H255": 1.02, "N225–H254": 1.02}}, {"eV_higher": 0.48, "net_spin_moment_mu_B": 1, "new_bonds_angstrom": {"Si91–Si110": 2.35, "Si93–Si110": 2.33, "Si101–Si121": 2.63, "Si102–N201": 1.77, "Si103–Si109": 2.42, "Si103–N219": 1.81, "Si103–N225": 1.82, "Si104–N225": 1.93, "Si110–Si117": 2.56, "Si184–N219": 1.87, "N219–H255": 1.04, "N225–H254": 1.05}, "broken_bonds_angstrom": {"Si91–Si103": 5.12, "Si93–Si103": 4.24, "Si101–Si110": 4.07, "Si102–Si110": 5.41, "Si103–Si117": 4.2, "Si109–N219": 3.6, "Si110–N201": 5.39, "Si184–N225": 3.69}}, {"eV_higher": 1.04, "net_spin_moment_mu_B": 1, "new_bonds_angstrom": {"Si104–N225": 1.82, "N219–H255": 1.01, "N225–H254": 1.03}, "broken_bonds_angstrom": {"Si184–N225": 3.68}}, {"eV_higher": 1.08, "net_spin_moment_mu_B": 1, "new_bonds_angstrom": {"Si104–N225": 1.8, "N219–H255": 1.02, "N225–H254": 1.01}, "broken_bonds_angstrom": {"Si184–N225": 3.77}}, {"eV_higher": 1.14, "net_spin_moment_mu_B": 1, "new_bonds_angstrom": {"Si101–N225": 1.77, "Si102–N201": 1.77, "Si103–Si110": 2.3, "Si103–N219": 1.84, "Si104–Si110": 2.46, "Si110–Si184": 2.31, "Si121–N225": 1.77, "N228–H254": 1.02, "N238–H255": 1.03}, "broken_bonds_angstrom": {"Si91–Si103": 3.43, "Si101–Si110": 3.15, "Si102–Si110": 3.91, "Si110–N201": 3.67, "Si184–N225": 2.79}}, {"eV_higher": 1.24, "net_spin_moment_mu_B": 1, "new_bonds_angstrom": {"Si103–N219": 1.85, "N219–H255": 1.02, "N225–H254": 1.01}, "broken_bonds_angstrom": {"Si109–N219": 3.37}}, {"eV_higher": 1.28, "net_spin_moment_mu_B": 1, "new_bonds_angstrom": {"Si101–N225": 1.78, "Si102–N201": 1.79, "Si103–Si110": 2.32, "Si103–N219": 1.88, "Si104–Si110": 2.48, "Si110–Si184": 2.32, "Si121–N225": 1.75, "N228–H255": 1.02, "N229–H254": 1.03}, "broken_bonds_angstrom": {"Si91–Si103": 3.36, "Si101–Si110": 3.14, "Si102–Si110": 3.88, "Si110–N201": 3.56, "Si121–N228": 2.7, "Si184–N225": 2.79}}, {"eV_higher": 1.4, "net_spin_moment_mu_B": 1, "new_bonds_angstrom": {"Si101–N225": 1.83, "Si102–N201": 1.78, "Si103–Si110": 2.29, "Si103–N219": 1.88, "Si104–Si110": 2.44, "Si110–Si184": 2.33, "Si121–N225": 2.07, "N225–H254": 1.03, "N229–H255": 1.03}, "broken_bonds_angstrom": {"Si91–Si103": 3.4, "Si101–Si110": 3.28, "Si102–Si110": 4.03, "Si110–N201": 3.79, "Si184–N225": 2.86}}, {"eV_higher": 1.51, "net_spin_moment_mu_B": 1, "new_bonds_angstrom": {"N219–H255": 1.02, "N238–H254": 1.02}}, {"eV_higher": 1.76, "net_spin_moment_mu_B": 1, "new_bonds_angstrom": {"N225–H254": 1.02, "N229–H255": 1.03}}]}, "charge 0": {"HSE06": [{"eV_higher": 1.18, "net_spin_moment_mu_B": 0, "new_bonds_angstrom": {"Si101–N225": 1.84, "Si102–N201": 1.77, "Si103–Si110": 2.34, "Si104–Si110": 2.48, "Si110–Si184": 2.37, "Si121–N225": 2.02, "N219–H254": 1.01, "N225–H255": 1.03}, "broken_bonds_angstrom": {"Si101–Si110": 3.31, "Si102–Si110": 4.15, "Si110–N201": 3.89, "Si184–N225": 2.94}}], "r²SCAN": [{"eV_higher": 1.35, "net_spin_moment_mu_B": 0, "new_bonds_angstrom": {"Si101–N225": 1.85, "Si102–N201": 1.77, "Si103–Si110": 2.34, "Si104–Si110": 2.48, "Si110–Si184": 2.38, "Si121–N225": 2.02, "N219–H254": 1.01, "N225–H255": 1.03}, "broken_bonds_angstrom": {"Si101–Si110": 3.32, "Si102–Si110": 4.15, "Si110–N201": 3.89, "Si184–N225": 2.94}}, {"eV_higher": 1.56, "net_spin_moment_mu_B": 0, "new_bonds_angstrom": {"Si91–Si110": 2.39, "Si93–Si110": 2.33, "Si101–H255": 1.49, "Si102–N201": 1.8, "Si103–Si109": 2.49, "Si103–Si110": 2.33, "Si103–N219": 1.83, "Si103–N225": 1.64, "Si104–N225": 1.66, "Si110–Si117": 2.34, "Si184–N219": 1.85, "N219–H254": 1.03}, "broken_bonds_angstrom": {"Si91–Si103": 4.21, "Si93–Si103": 3.5, "Si101–Si110": 4.07, "Si102–Si110": 5.66, "Si103–Si117": 3.52, "Si109–N219": 3.47, "Si110–N201": 5.67, "Si110–N225": 3.4, "Si184–N225": 3.58}}, {"eV_higher": 2.34, "net_spin_moment_mu_B": 0, "new_bonds_angstrom": {"Si91–Si110": 2.37, "Si93–Si110": 2.34, "Si101–Si121": 2.38, "Si102–N201": 1.79, "Si103–Si109": 2.44, "Si103–N219": 1.9, "Si103–N225": 1.8, "Si104–N225": 1.8, "Si110–Si117": 2.61, "Si184–N219": 1.8, "N219–H254": 1.03, "N228–H255": 1.02}, "broken_bonds_angstrom": {"Si91–Si103": 5.13, "Si93–Si103": 4.39, "Si101–Si110": 4.13, "Si102–Si110": 5.27, "Si103–Si117": 4.34, "Si109–N219": 3.44, "Si110–N201": 5.24, "Si121–N228": 2.83, "Si184–N225": 3.73}}, {"eV_higher": 2.47, "net_spin_moment_mu_B": 0, "new_bonds_angstrom": {"N219–H255": 1.02, "N225–H254": 1.02}}, {"eV_higher": 2.51, "net_spin_moment_mu_B": 0, "new_bonds_angstrom": {"Si91–Si110": 2.36, "Si93–Si110": 2.33, "Si102–N201": 1.77, "Si103–Si109": 2.44, "Si103–N219": 1.89, "Si103–N225": 1.91, "Si104–N225": 1.92, "Si110–Si117": 2.56, "Si184–N219": 1.84, "N219–H255": 1.03, "N225–H254": 1.04}, "broken_bonds_angstrom": {"Si91–Si103": 5.23, "Si93–Si103": 4.46, "Si101–Si110": 4.08, "Si102–Si110": 5.37, "Si103–Si117": 4.4, "Si109–N219": 3.47, "Si110–N201": 5.36, "Si184–N225": 3.67}}, {"eV_higher": 2.8, "net_spin_moment_mu_B": 0, "new_bonds_angstrom": {"Si101–N225": 1.79, "Si102–N201": 1.79, "Si103–Si110": 2.34, "Si104–Si110": 2.47, "Si110–Si184": 2.3, "Si121–N225": 1.74, "N228–H255": 1.02, "N229–H254": 1.02}, "broken_bonds_angstrom": {"Si101–Si110": 3.24, "Si102–Si110": 4.0, "Si110–N201": 3.67, "Si121–N228": 2.7, "Si184–N225": 2.81}}, {"eV_higher": 2.84, "net_spin_moment_mu_B": 0, "new_bonds_angstrom": {"Si103–N219": 1.92, "Si104–H255": 1.49, "N225–H254": 1.01}, "broken_bonds_angstrom": {"Si91–Si103": 2.68}}, {"eV_higher": 3.09, "net_spin_moment_mu_B": 0, "new_bonds_angstrom": {"Si104–H255": 1.49, "N219–H254": 1.02}}, {"eV_higher": 3.3, "net_spin_moment_mu_B": 0, "new_bonds_angstrom": {"Si103–H255": 1.48, "N219–H254": 1.02}}, {"eV_higher": 3.43, "net_spin_moment_mu_B": 0, "new_bonds_angstrom": {"Si103–N219": 1.86, "N219–H255": 1.03, "N225–H254": 1.02}, "broken_bonds_angstrom": {"Si109–N219": 3.32}}, {"eV_higher": 3.47, "net_spin_moment_mu_B": 0, "new_bonds_angstrom": {"Si101–N225": 1.79, "Si102–N201": 1.79, "Si103–Si110": 2.29, "Si103–N219": 1.89, "Si104–Si110": 2.47, "Si110–Si184": 2.3, "Si121–N225": 1.74, "N228–H254": 1.02, "N238–H255": 1.03}, "broken_bonds_angstrom": {"Si91–Si103": 3.04, "Si101–Si110": 3.1, "Si102–Si110": 3.87, "Si110–N201": 3.56, "Si121–N228": 2.74, "Si184–N225": 2.87}}, {"eV_higher": 3.56, "net_spin_moment_mu_B": 0, "new_bonds_angstrom": {"Si104–N225": 1.8, "N219–H255": 1.02, "N225–H254": 1.04}, "broken_bonds_angstrom": {"Si184–N225": 3.65}}, {"eV_higher": 3.66, "net_spin_moment_mu_B": 0, "new_bonds_angstrom": {"Si103–H254": 1.47, "Si104–N225": 1.72, "N219–H255": 1.02}, "broken_bonds_angstrom": {"Si184–N225": 3.38}}]}, "charge −1": {"r²SCAN": [{"eV_higher": 0.44, "net_spin_moment_mu_B": 1, "new_bonds_angstrom": {"Si104–H254": 1.48, "N219–H255": 1.02}}, {"eV_higher": 0.48, "net_spin_moment_mu_B": 1, "new_bonds_angstrom": {"Si103–H254": 1.48, "N219–H255": 1.02}}, {"eV_higher": 0.96, "net_spin_moment_mu_B": 1, "new_bonds_angstrom": {"Si103–N219": 1.84, "N219–H255": 1.03, "N225–H254": 1.02}, "broken_bonds_angstrom": {"Si109–N219": 3.24}}]}, "charge −2": {"r²SCAN": [{"eV_higher": 0.31, "net_spin_moment_mu_B": 0, "new_bonds_angstrom": {"Si103–H255": 1.48, "N225–H254": 1.02}}, {"eV_higher": 0.48, "net_spin_moment_mu_B": 0, "new_bonds_angstrom": {"Si104–H255": 1.49, "N219–H254": 1.02}}, {"eV_higher": 0.52, "net_spin_moment_mu_B": 0, "new_bonds_angstrom": {"Si104–H255": 1.49, "N225–H254": 1.02}}, {"eV_higher": 1.07, "net_spin_moment_mu_B": 0, "new_bonds_angstrom": {"Si103–N219": 1.84, "N219–H255": 1.04, "N225–H254": 1.02}, "broken_bonds_angstrom": {"Si109–N219": 3.14}}]}}, "charges_tried_and_not_held_with_the_passivant": {"HSE06": {"+4": "a hole lay in the stack's own filled states, wholly or in part"}}, "run_times": ["r²SCAN relaxation in our DFT code, 72 runs (252 to 254 atoms): 48 to 2,341 s each on 16 vCPUs (AMD EPYC, AMD EPYC 9755, Intel Xeon, Intel Xeon 6975P-C).", "search of the defect's forms with the learned potential PET-MAD, 6 runs (252 to 254 atoms): 270 to 1,492 s each on 16 vCPUs (AMD EPYC, Intel Xeon).", "r²SCAN single point with a search for lower states in our DFT code, 8 runs (252 to 254 atoms): 81 to 566 s each on 16 vCPUs (AMD EPYC, AMD EPYC 9755, Intel Xeon).", "r²SCAN rough single points on the proposed forms in our DFT code, 19 runs (252 to 254 atoms): 19 to 262 s each on 16 vCPUs (AMD EPYC, Intel Xeon, Intel Xeon 6975P-C, Intel Xeon Platinum 8259CL, Intel Xeon Platinum 8488C).", "relaxations with a learned potential, and not DFT, 25 runs (252 to 254 atoms): 3 to 20 s each on one shared H100.", "r²SCAN relaxation in our DFT code, 97 runs (252 to 254 atoms): 9 to 45 s each on one H100.", "r²SCAN single point with a search for lower states in our DFT code, 15 runs (252 to 254 atoms): 10 to 32 s each on one H100.", "HSE06 relaxation in our DFT code, 2 runs (252 to 253 atoms): 280 to 325 s each on 16 vCPUs (AMD EPYC).", "HSE06 single point with a search for lower states in our DFT code, 3 runs (252 to 253 atoms): 389 to 718 s each on 32 vCPUs (AMD EPYC, Intel Xeon).", "HSE06 relaxation in our DFT code, 25 runs (252 to 254 atoms): 12 to 31 s each on one H100.", "HSE06 single point with a search for lower states in our DFT code, 15 runs (252 to 254 atoms): 29 to 39 s each on one H100.", "HISS single point with a search for lower states in our DFT code, 8 runs (252 to 254 atoms): 44 to 91 s each on one H100.", "HISS single point with a search for lower states in our DFT code, 3 runs (252 to 253 atoms): 376 to 839 s each on 32 vCPUs (AMD EPYC, Intel Xeon).", "TASK single point with a search for lower states in our DFT code, 8 runs (252 to 254 atoms): 12 to 34 s each on one H100.", "TASK single point with a search for lower states in our DFT code, 3 runs (252 to 253 atoms): 80 to 210 s each on 16 vCPUs (AMD EPYC, Intel Xeon).", "r²SCAN displacements of hydrogen in our DFT code (254 atoms): 543 s on 16 vCPUs (Intel Xeon 6975P-C).", "HSE06 relaxation in our DFT code (254 atoms): 26 s on one H200.", "HSE06 single point with a search for lower states in our DFT code, 2 runs (254 atoms): 33 s each on one H200."]}